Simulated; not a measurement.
{"formula": "ZnInGaO4", "space_group": "R3m", "property": "point defect", "of": {"defect": "Sn on In's site"}, "method": {"name": "DD-RSH-CAM supercell at one k-point, with the atoms relaxed from where r²SCAN left them after a search in PBEsol, and corrected for its size, with r²SCAN's changes of energy in a larger supercell of 175 atoms", "program": "VASP 6.6.1, with our DFT code for the band gap and the permittivities, and pydefect 0.10.1 for the correction", "known_error": "Seventeen donors' levels were 0.19 eV from measured ones on average, but the six deeper than 0.1 eV were 0.4 off and the worst 1.7; those tests had no larger supercell and no relaxation in the hybrid."}, "notes": ["Charges from +1 to −1 were calculated, in a supercell of 63 atoms whose images lie 9.9 Å apart. There, at one mean-value k-point, away from Γ, VASP relaxed ten defect structures with PBEsol, and then, with r²SCAN, the best at each charge that the defect held. A relaxation stops, often at its first step in the second functional, once it is predicted to gain under 4 meV more in the first or 8 meV in the second, and that gain is counted. One that runs out of steps may have up to 50 meV left. The size correction (after Kumagai and Oba) uses a static permittivity of 9.4 to 13.0 by axis.", "A DX centre isn't ruled out, since the search has missed that deep state of charge −1 in other such donors. Only the nearest neighbours are listed, so longer bonds may be left out.", "The remaining notes are on the crystal's structure and ground state.", "The gap of an oxide of Zn, Cd, In or tetravalent Sn in r²SCAN is often half the real one."], "caution": "Some of these results are doubtful; see the notes after them.", "structure": {"cell": {"a": 3.311, "c": 25.764}, "sites": [["Zn", "3a", 0, 0, 0], ["In", "3a", 0, 0, 0.2157], ["Ga", "3a", 0, 0, 0.4316], ["O", "3a", 0, 0, 0.0977], ["O", "3a", 0, 0, 0.3553], ["O", "3a", 0, 0, 0.5074], ["O", "3a", 0, 0, 0.9235]], "relaxed_in": "r²SCAN", "starting_structure": "a calculated one from the Materials Project"}, "values": {"host_band_gap_eV": 4.47, "stable_charges": [1, 0], "further_charges_may_be_stable": true, "transition_levels": [{"charges": "+1/0", "above_valence_band_eV": 4.44, "below_conduction_band_eV": 0.03, "kind": "shallow donor"}]}, "ground_state": {"method": "r²SCAN", "program": "our DFT code", "energy_above_hull_meV_per_atom": 22, "magnetic_order": "none"}, "notes_on_the_results": {"notes": ["VASP then relaxed the perfect cell and two of the defect's structures in DD-RSH-CAM, on the same lattice. The perfect cell's atoms moved by up to 0.02 Å, which gained 0.05 eV, and the defect's structures were given the same moves beforehand. The valence-band top is the perfect cell's highest level, moved by r²SCAN's step from its k-point to the true top. The gap of 4.47 eV is DD-RSH-CAM's by our DFT code on r²SCAN's structure, plus the 0.05 eV by which relaxing widened it at the cell's k-point. DD-RSH-CAM's share of exact exchange falls from 100% at short range to 24% at long range, which is the inverse of the crystal's electronic permittivity, and is half way between at 0.3 Å.", "With r²SCAN, VASP also relaxed the states that are stable or nearly so in a larger supercell, of 175 atoms whose images lie 12.8 Å apart, and corrected them likewise. That changed their energies by −0.01 eV at +1. DD-RSH-CAM wasn't run in that cell, and its energies at those charges are given the same changes.", "As the Fermi level rises through the gap, the defect's charge goes from +1 to 0. (+1/0) is shallow: no deeper state of its electron was found, and a hydrogen-like model with a calculated band mass of 0.23 free-electron masses binds it by roughly 0.029 eV. No negative state was found to be stable in the gap.", "Counting from the valence-band top, the study from r²SCAN's energies, in HSE06's gap of 3.0 eV, has (+1/0) shallow, about 0.029 eV from the conduction-band bottom by a hydrogen-like model.", "At a charge of +1, it has 6 O at 2.08 Å, where In had 6 O at 2.18 Å.", "In DD-RSH-CAM some of the charge is in a band at a charge of 0, so that state is left out.", "The defect's own relaxation in DD-RSH-CAM gained 0.01 eV at +1.", "These further numbers aren't settled. A state at a charge of 0 isn't counted, since some of the charge is in a band. If it is counted, then by DD-RSH-CAM's own states, at +1 and 0, (+1/0) lies 0.23 eV inside the conduction band. The energy of so spread an electron depends on the cell. At its one k-point, the perfect crystal's lowest empty level lies 0.99 eV above the conduction-band bottom, and the electron gains up to 0.48 eV by exchange with itself.", "A shallow level's depth isn't the hybrid's own, since the model takes its mass and permittivity from the study in r²SCAN. In our tests on nine oxides of Zn, Cd or main-group metals, DD-RSH-CAM's gap was always wider than the measured one, by 0.7 eV on average. So this gap may be too wide, and levels may lie nearer one edge or both than is given."]}, "run_times": {"this_property": ["Our DFT code, r²SCAN DFPT permittivity and Born charges with their ground state (7 atoms, 256 k-points, 256-point k-mesh for the density and further k-points of its own for the field's response): 12 s on 16 vCPUs (AMD EPYC).", "Our DFT code, RPA@r²SCAN dielectric matrix at one q-point with its ground state (7 atoms, 16 k-points, 732 empty bands, 150 eV screening cutoff): 9 s on 4 vCPUs (AMD EPYC).", "Our DFT code, DD-RSH-CAM single point (7 atoms, 121 k-points): 15 s on 16 vCPUs (AMD EPYC).", "Our DFT code, DD-RSH-CAM's screened stand-in single point with band energies (7 atoms, 121 k-points, bands at 3 k-points): 36 s on 16 vCPUs (AMD EPYC).", "Our DFT code, r²SCAN single point (7 atoms, 121 k-points): 4 s on 4 vCPUs (AMD EPYC).", "Our DFT code, HSE06 single point with band energies (7 atoms, 121 k-points, bands at 3 k-points): 31 s on 16 vCPUs (AMD EPYC).", "Our DFT code, r²SCAN single point with band energies (7 atoms, 432 k-points, bands at 4 k-points): 5 s on 4 vCPUs (AMD EPYC).", "Our DFT code, r²SCAN DFPT Γ-point phonons, permittivity and Born charges with their ground state (7 atoms, 256 k-points, 256-point k-mesh for the density and further k-points of its own for the field's response): 15 s on 16 vCPUs (AMD EPYC).", "pydefect, finite-size charge corrections, 11 runs: 2 to 3 s each on 4 vCPUs (AMD EPYC), summing to 25 s.", "Its runs, timed or not, include those on the perfect crystal, and the semilocal search for the defect's structures."]}}